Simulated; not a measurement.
{"material": "amorphous Zr₅₇Y₄₃ oxynitride with 16% N", "family": "amorphous high-κ oxides", "design": {"base": "Y", "second": "Zr", "second_percent": 57, "third": null, "third_percent": 0, "fourth": null, "fourth_percent": 0, "nitrogen": 16}, "nominal_atomic_percent": {"N": 9.97, "O": 52.34, "Y": 16.21, "Zr": 21.49}, "method": "One cell of this glass, which learned potentials quenched from the melt and DFT then relaxed. One cell's values scatter about the glass's. Springs kept the hot anions from pairing. So fast a quench leaves more disorder than a real glass has, and the composition may really crystallise or unmix. VASP then calculated the cells in r²SCAN+rVV10 at one k-point, without spin. A cell counts as relaxed if no force is over 0.15 eV/Å. A learned potential proposes how the ions follow a strain or a field, and directions in which it slides are pinned. That can leave one cell's modulus a fifth too high. The moduli are Voigt's averages, an upper bound. Neighbours are counted within 1.32 times the cation's usual distance to its three nearest anions, and their means are over the cations. The mean bond length averages each kind of bond's median. The formation energy is from the elements' crystals and molecules, whose runs had their own cutoff and k-meshes, with no correction. The electrons' responses are plain r²SCAN's. The spectrum is of independent electrons on a finer mesh, with the empty bands raised by HSE06's shift. Tauc's line is fitted where α is 30,000 to 200,000 per cm, and no gap is given where it ends well below the cells' lowest transitions. The index is at 633 nm, from ε∞ in a finite field, with that spectrum's dispersion.", "check_against_measurements": {"summary": "Against measurements on dense films and bulk glasses of oxides and oxynitrides, this method's mean error, and its root-mean-square error in a change, were: density 1% low and 5% (45 cases); Young's modulus 18% low and 21% (29 cases); index 1% high and 3% (34 cases); dielectric constant κ 3% low and 37% (76 cases); Tauc gap 13% low and 23% (31 cases, and 1 with no value). Over amorphous materials of all sorts, they were 1% high and 2% for 50 bond lengths, and 1% high and 13% for 53 coordination numbers. No formation energy or thermal conductivity was compared.", "properties": {"density": {"bar": "met", "least_change_taken_as_resolved": "12%"}, "Young's modulus": {"bar": "missed, with an error in a change of 21% (23% among films), against a bar of 11% and 64% for predicting no change", "least_change_taken_as_resolved": "26%"}, "refractive index": {"bar": "missed, with an error in a change of 4.1% among films, against a bar of 3.5% and 19% for predicting no change", "least_change_taken_as_resolved": "7%"}, "dielectric constant κ": {"bar": "missed, with an error in a change of 37% (45% among films), against a bar of 15% and 90% for predicting no change", "least_change_taken_as_resolved": "57%"}, "Tauc gap": {"bar": "missed, with an error in a change of 23%, against a bar of 9% and 39% for predicting no change", "least_change_taken_as_resolved": "26%"}, "mean bond length": {"bar": "missed, with an error in a change of 2.7% among films, against a bar of 2% and 22% for predicting no change", "least_change_taken_as_resolved": "4%"}, "mean coordination number": {"bar": "missed, with an error in a change of 13% (15% among films), against a bar of 10% and 69% for predicting no change", "least_change_taken_as_resolved": "17%"}}}, "known_limit": "In the comparison with measurements, five of nine films with much La or Zr had a calculated κ of 1.6 to 1.8 times the measured one, though two of LaLuO₃ had a third too little. So a rise in κ that comes from adding either may not be real.", "atoms_in_the_cell": {"N": 10, "O": 53, "Y": 16, "Zr": 22}, "density_g_per_cm3": 5.187, "youngs_modulus_gpa": 125.274, "mean_coordination": 6.053, "mean_bond_length_angstrom": 2.194, "formation_energy_ev_per_atom": -3.398, "bulk_modulus_gpa": 125.215, "shear_modulus_gpa": 46.98, "failures": [], "structure_from_the_learned_potential": {"cubic_cell_side_angstrom": 11.235, "positions_angstrom": {"N": [[0.224, 2.575, 7.984], [9.046, 0.88, 4.624], [4.138, 6.057, 1.192], [3.143, 3.693, 0.491], [4.892, 8.459, 4.195], [9.007, 1.154, 7.777], [5.459, 8.497, 1.083], [3.899, 6.484, 9.553], [8.023, 5.433, 4.437], [7.268, 7.205, 7.22]], "O": [[6.696, 2.665, 4.56], [3.21, 2.398, 6.561], [2.403, 9.134, 2.717], [1.311, 1.83, 10.228], [4.567, 10.357, 6.331], [8.698, 8.21, 1.764], [10.087, 1.044, 0.405], [2.678, 0.235, 3.9], [0.863, 9.167, 5.257], [9.251, 3.978, 7.168], [7.718, 8.441, 4.45], [9.119, 5.69, 10.392], [2.453, 0.912, 1.385], [1.466, 6.417, 6.135], [0.225, 1.512, 2.773], [0.475, 4.688, 11.133], [10.526, 10.342, 2.928], [6.059, 0.023, 3.761], [10.119, 6.858, 5.194], [9.907, 9.447, 6.632], [8.555, 2.992, 2.142], [6.054, 1.763, 6.942], [1.415, 7.253, 11.171], [8.068, 9.877, 9.831], [1.865, 4.802, 8.761], [10.58, 6.143, 2.664], [2.752, 6.232, 3.437], [3.822, 2.786, 3.916], [2.589, 0.519, 8.295], [6.478, 7.333, 9.835], [0.374, 0.787, 5.684], [6.729, 4.553, 7.211], [4.929, 1.011, 0.506], [2.852, 9.571, 10.311], [7.214, 10.325, 6.597], [10.053, 6.565, 7.839], [4.658, 7.842, 7.439], [7.951, 11.078, 1.554], [5.183, 10.861, 9.28], [4.137, 2.31, 9.316], [1.381, 8.043, 8.212], [5.591, 3.291, 1.781], [9.447, 3.066, 9.81], [0.154, 3.605, 5.202], [10.277, 8.215, 10.482], [6.981, 2.185, 10.378], [10.7, 10.562, 9.218], [4.203, 5.227, 7.012], [7.389, 5.594, 1.613], [1.676, 3.882, 2.921], [0.63, 10.074, 0.519], [6.183, 4.699, 10.256], [5.247, 4.958, 3.921]], "Y": [[10.662, 6.488, 0.578], [10.74, 4.64, 8.937], [9.632, 9.896, 0.552], [3.1, 0.471, 10.538], [8.572, 7.499, 9.28], [1.768, 2.194, 4.511], [4.673, 8.692, 9.637], [7.585, 2.826, 8.309], [1.101, 2.82, 1.026], [8.153, 3.909, 0.135], [6.812, 9.383, 2.68], [6.72, 0.144, 10.902], [0.774, 5.515, 4.184], [4.482, 1.181, 2.67], [3.021, 9.642, 4.955], [4.999, 3.602, 5.753]], "Zr": [[1.294, 10.78, 2.28], [6.976, 4.183, 3.217], [8.484, 5.736, 6.377], [9.428, 1.224, 2.468], [10.635, 1.351, 9.575], [4.462, 0.597, 7.631], [0.054, 7.809, 6.605], [4.994, 3.105, 11.031], [6.107, 8.63, 5.958], [5.956, 6.545, 0.463], [2.789, 6.393, 7.757], [3.665, 4.528, 2.606], [5.751, 6.051, 8.231], [7.108, 0.799, 5.268], [3.87, 7.776, 2.528], [2.627, 5.592, 10.891], [8.894, 6.986, 3.484], [10.512, 10.57, 4.986], [8.799, 10.466, 7.99], [10.3, 2.353, 6.331], [0.975, 8.932, 10.048], [2.215, 2.654, 8.323]]}}, "structure_relaxed_by_dft": {"cubic_cell_side_angstrom": 11.225, "positions_angstrom": {"N": [[0.231, 2.569, 7.966], [9.03, 0.877, 4.633], [4.16, 6.047, 1.18], [3.134, 3.694, 0.492], [4.9, 8.431, 4.168], [9.004, 1.156, 7.796], [5.454, 8.507, 1.05], [3.897, 6.481, 9.546], [8.003, 5.416, 4.44], [7.241, 7.2, 7.206]], "O": [[6.702, 2.656, 4.561], [3.215, 2.37, 6.558], [2.403, 9.12, 2.713], [1.316, 1.846, 10.212], [4.574, 10.334, 6.315], [8.684, 8.211, 1.752], [10.071, 1.053, 0.399], [2.678, 0.216, 3.905], [0.846, 9.153, 5.217], [9.24, 3.967, 7.154], [7.726, 8.462, 4.448], [9.111, 5.694, 10.373], [2.451, 0.914, 1.396], [1.479, 6.407, 6.108], [0.217, 1.509, 2.779], [0.465, 4.683, 11.125], [10.492, 10.341, 2.909], [6.041, 0.011, 3.761], [10.091, 6.843, 5.18], [9.9, 9.423, 6.642], [8.571, 3.008, 2.149], [6.049, 1.76, 6.943], [1.416, 7.256, 11.167], [8.065, 9.868, 9.834], [1.856, 4.816, 8.753], [10.559, 6.138, 2.659], [2.736, 6.222, 3.398], [3.822, 2.768, 3.916], [2.573, 0.516, 8.295], [6.484, 7.327, 9.82], [0.353, 0.769, 5.677], [6.731, 4.549, 7.217], [4.925, 1.024, 0.509], [2.851, 9.568, 10.292], [7.215, 10.307, 6.607], [10.035, 6.565, 7.824], [4.605, 7.817, 7.408], [7.939, 11.077, 1.556], [5.174, 10.85, 9.279], [4.144, 2.307, 9.302], [1.37, 8.05, 8.187], [5.602, 3.302, 1.771], [9.442, 3.076, 9.802], [0.16, 3.603, 5.203], [10.272, 8.21, 10.477], [6.981, 2.193, 10.377], [10.702, 10.543, 9.228], [4.197, 5.187, 7.036], [7.417, 5.618, 1.637], [1.681, 3.859, 2.928], [0.643, 10.079, 0.523], [6.192, 4.7, 10.251], [5.235, 4.941, 3.933]], "Y": [[10.654, 6.492, 0.581], [10.733, 4.646, 8.921], [9.633, 9.9, 0.555], [3.093, 0.477, 10.534], [8.573, 7.51, 9.275], [1.772, 2.179, 4.528], [4.677, 8.685, 9.652], [7.575, 2.832, 8.315], [1.095, 2.815, 1.032], [8.161, 3.906, 0.142], [6.812, 9.384, 2.676], [6.716, 0.152, 10.891], [0.765, 5.5, 4.165], [4.46, 1.161, 2.673], [3.021, 9.594, 4.954], [5.003, 3.594, 5.756]], "Zr": [[1.285, 10.771, 2.299], [6.972, 4.17, 3.216], [8.484, 5.736, 6.367], [9.413, 1.221, 2.475], [10.627, 1.359, 9.561], [4.439, 0.594, 7.622], [0.052, 7.795, 6.581], [4.987, 3.104, 11.022], [6.114, 8.613, 5.949], [5.974, 6.546, 0.465], [2.804, 6.422, 7.72], [3.662, 4.516, 2.603], [5.74, 6.032, 8.237], [7.076, 0.789, 5.274], [3.871, 7.768, 2.499], [2.614, 5.595, 10.869], [8.865, 6.967, 3.458], [10.472, 10.537, 4.979], [8.791, 10.454, 7.991], [10.285, 2.344, 6.31], [0.968, 8.951, 10.022], [2.216, 2.672, 8.322]]}}, "run_times": ["melt and quench on the learned potential PET-MAD-S 1.6 (with VASP's single points, to correct its pressure), 6 runs (98 to 101 atoms): 4,679 to 12,428 s each on 4 vCPUs (AMD EPYC, Intel Xeon).", "r²SCAN+rVV10 relaxation in VASP, 6 runs (98 to 101 atoms): 347 to 766 s each on 16 vCPUs (AMD EPYC, Intel Xeon).", "r²SCAN response to a field in VASP, 4 runs (98 to 101 atoms): 1,832 to 5,606 s each on 16 vCPUs (AMD EPYC).", "r²SCAN+rVV10 force constants in VASP, 4 runs (98 to 101 atoms): 519 to 761 s each on 16 vCPUs (AMD EPYC).", "r²SCAN+rVV10 elastic constants in VASP, 6 runs (98 to 101 atoms): 1,021 to 10,115 s each on 16 vCPUs (AMD EPYC, Intel Xeon).", "HSE06 levels in VASP, 4 runs (98 to 101 atoms): 352 to 600 s each on 16 vCPUs (AMD EPYC).", "r²SCAN optical spectrum in VASP, 4 runs (98 to 101 atoms): 903 to 2,769 s each on 16 vCPUs (AMD EPYC, Intel Xeon)."]}